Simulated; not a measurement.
{"formula": "Sc2MgGa3", "space_group": "Fmmm", "property": "electric field gradients and quadrupole couplings", "method": {"name": "r²SCAN", "program": "dft", "known_error": "In our tests on 74 crystals, 83 quadrupole couplings of various elements lay typically 10% from the measured ones, and within 25% four times in five, though small ones can be far off."}, "notes": ["The gradients are for atoms at rest. Vzz is the tensor's principal value of largest size. A coupling is the size of eQVzz/h, for the isotope's tabulated quadrupole moment Q (Stone, IAEA, INDC(NDS)-0833, 2021). A site's number counts its element's sites in the structure's order."], "caution": "Some of these results are doubtful; see the notes after them.", "values": {"sites": {"Sc1": {"Vzz_1e21_V_per_m2": -3.32, "asymmetry": 0.05, "isotope": "45Sc", "quadrupole_coupling_size_MHz": 17.7, "highest_NQR_line_MHz": 3.78}, "Sc2": {"Vzz_1e21_V_per_m2": -2.59, "asymmetry": 0.07, "isotope": "45Sc", "quadrupole_coupling_size_MHz": 13.8, "highest_NQR_line_MHz": 2.96}, "Mg": {"Vzz_1e21_V_per_m2": 1.94, "asymmetry": 0.08, "isotope": "25Mg", "quadrupole_coupling_size_MHz": 9.32, "highest_NQR_line_MHz": 2.79}, "Ga1": {"Vzz_1e21_V_per_m2": -2.78, "asymmetry": 0.33, "Vzz_axis": "along c (towards a neighbouring Mg)", "isotope": "69Ga", "quadrupole_coupling_size_MHz": 11.5, "highest_NQR_line_MHz": 5.85}, "Ga2": {"Vzz_1e21_V_per_m2": 6.27, "asymmetry": 0.81, "Vzz_axis": "along a", "isotope": "69Ga", "quadrupole_coupling_size_MHz": 25.9, "highest_NQR_line_MHz": 14.3}}}, "structure": {"cell": {"a": 6.484, "b": 8.9, "c": 15.354}, "sites": [["Sc", "8f", 0.25, 0.25, 0.25], ["Sc", "8g", 0.2459, 0, 0], ["Mg", "8i", 0, 0, 0.3328], ["Ga", "8i", 0, 0, 0.164], ["Ga", "16m", 0, 0.2461, 0.0822]], "relaxed_in": "r²SCAN", "starting_structure": "a calculated one from the Alexandria database"}, "ground_state": {"method": "r²SCAN", "program": "dft", "energy_above_hull_meV_per_atom": 52, "magnetic_order": "none"}, "notes_on_the_results": {"notes": ["By Löwdin's projections, Ga1's p orbital along the axis of Vzz holds 1.00 electrons, and the two across it 0.93 each on average; Ga2's p orbital along the axis of Vzz holds 0.77 electrons, and the two across it 0.91 each on average. These counts move charge from anions to cations, so they compare only between sites with like neighbours, and to about 0.03 electron. In our tests an imbalance of under 0.2 electron followed the gradient poorly.", "At Sc1, Sc2 and Mg, a coarser mesh of k-points may change the gradient by up to a quarter, or by 0.04 × 10²¹ V/m² where it is small.", "Where the asymmetry is near 1, Vzz's sign and axis say little."]}, "run_times": {"this_property": ["r²SCAN single point with electric field gradients (12 atoms, 1,024 k-points): 19 s on 16 vCPUs (AMD EPYC).", "r²SCAN single point with electric field gradients (12 atoms, 384 k-points): 19 s on 4 vCPUs (AMD EPYC).", "r²SCAN single point (12 atoms, 384 k-points): 24 s on 4 vCPUs (AMD EPYC).", "Together these used 7.9 vCPU-minutes."]}}